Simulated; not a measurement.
{"formula": "La3Al5O12", "space_group": "Ia-3d", "property": "dielectric response", "method": {"name": "r²SCAN perturbation theory, at 0 K", "program": "dft", "known_error": "In our tests against measurements, in r²SCAN, electronic permittivities of main-group and closed-shell compounds were typically 4% too high (65 crystals), and static ones under 20 were 4% off (85, mostly measured at room temperature)."}, "notes": ["The indices and the reflectance, at normal incidence, hold well below the gap and above the vibrations, and the polarisability is by Clausius and Mossotti's relation.", "Tensors have x along a and y in the plane of a and b, and a Born tensor is that of the atom at its site's listed position, with a row for each direction of the field. An element's sites are numbered in the structure's order.", "The listed frequencies are harmonic, at Γ and transverse, with each degenerate set given once. Stability away from Γ wasn't calculated.", "The remaining notes are on the crystal's structure and ground state.", "The gap in r²SCAN is typically 20 to 30% too narrow, by our tests."], "structure": {"cell": {"a": 12.4}, "sites": [["La", "24c", 0.125, 0, 0.25], ["Al", "16a", 0, 0, 0], ["Al", "24d", 0.375, 0, 0.25], ["O", "96h", 0.0343, 0.0447, 0.6471]], "relaxed_in": "r²SCAN", "starting_structure": "a calculated one from the Materials Project"}, "values": {"static_permittivity": 12.3, "electronic_permittivity": 3.56, "ionic_permittivity": 8.75, "refractive_index": 1.89, "principal_refractive_indices": [1.887, 1.887, 1.887], "birefringence": 0.0, "reflectance_below_the_gap": 0.094, "electronic_polarisability_Å3_per_formula_unit": 26.2, "static_permittivity_tensor": [[12.3, 0, 0], [0, 12.3, 0], [0, 0, 12.3]], "electronic_permittivity_tensor": [[3.56, 0, 0], [0, 3.56, 0], [0, 0, 3.56]], "born_charges_e": [{"site": "La", "mean": 3.93, "tensor": [[4.25, 0, 0], [0, 3.77, -0.19], [0, -0.19, 3.77]]}, {"site": "Al1", "mean": 3.1, "tensor": [[3.1, 0.1, 0.27], [0.27, 3.1, 0.1], [0.1, 0.27, 3.1]]}, {"site": "Al2", "mean": 2.72, "tensor": [[3.18, 0, 0], [0, 2.49, 0.13], [0, -0.13, 2.49]]}, {"site": "O", "mean": -2.18, "tensor": [[-2.24, 0.01, 0.05], [0.02, -2.03, 0.21], [0.05, 0.13, -2.27]]}], "infrared_active_frequencies_cm-1": [91, 126, 165, 199, 271, 308, 341, 372, 388, 411, 415, 450, 478, 520, 648, 668, 721], "permittivity_that_each_adds": [0.24, 1.0, 1.38, 0.67, 0.4, 0.25, 0.57, 0.99, 0.06, 1.33, 0.73, 0.05, 0.08, 0.21, 0.5, 0.16, 0.13], "other_optical_frequencies_cm-1": [95, 109, 109, 116, 124, 133, 146, 147, 174, 177, 183, 207, 224, 226, 234, 244, 245, 261, 269, 284, 284, 285, 287, 303, 308, 311, 314, 314, 329, 339, 341, 349, 350, 356, 369, 380, 383, 383, 386, 390, 392, 399, 404, 413, 424, 426, 427, 428, 440, 452, 483, 490, 500, 502, 510, 513, 522, 536, 541, 546, 575, 590, 591, 627, 638, 650, 663, 664, 677, 695, 696, 698, 703, 703, 718, 728, 739, 784, 797, 804], "highest_polar_longitudinal_frequency_cm-1": 798}, "ground_state": {"method": "r²SCAN", "program": "dft", "energy_above_hull_meV_per_atom": 70, "magnetic_order": "none"}, "notes_on_the_results": {"notes": ["Of the 8.75 that the ions add to the mean permittivity, 1.38 comes from the vibration at 165 cm⁻¹ (kinetic energy 42% Al, 38% O and 20% La), 1.33 from that at 411 cm⁻¹ (55% O and 45% Al) and 1.00 from that at 126 cm⁻¹ (85% La). The lowest vibration that adds 0.1 or more is at 91 cm⁻¹ (90% La), and adds 0.24. The polar vibrations' mean frequency, weighted by what each adds and taken over inverse squares, is 211 cm⁻¹.", "The lowest optical vibration's kinetic energy is 90% La, and the highest one's 54% O and 46% Al.", "The structure's symmetry forbids piezoelectricity."]}, "run_times": {"this_property": ["r²SCAN DFPT Γ-point phonons, permittivity and Born charges with their ground state (80 atoms, 3×3×3 k-mesh, further k-points of its own for the field's response): 3.8 min on 16 vCPUs (AMD EPYC)."]}}